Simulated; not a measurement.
{"formula": "Na3MnCr2O6", "space_group": "C2/m", "property": "orbital make-up of the electronic states", "method": {"name": "r²SCAN+U (U = 1.7 eV on Mn and 1 eV on Cr), with Löwdin's projections of the states", "program": "our DFT code", "known_error": "In our tests on eleven compounds of Cr to Ni, VASP's U, which acts on other orbitals than our DFT code's, gave the d states 1 to 9 points more of the valence edge, in one made the lowest empty state another band's, and moved the d states' centre up by up to 0.4 eV and the anion's p down by up to 0.6 in the five where those were compared, while another choice of orbitals often changes a share by 10 to 60% of itself."}, "notes": ["Our DFT code projects the states on free atoms' orbitals, made orthogonal by Löwdin's method, and our own script averages over energy, so counts and shares are approximate.", "A shell's centre is the mean energy of the middle 80% of its filled states, over all its element's atoms, and its marks are the means around their 10% and 90% points. Its count includes its share of the bonds, so a formally empty shell has one too.", "What a shell has below the lowest energy that is counted, as in the 2s bands of N, O and F, is left out, so its count can be short.", "Energies are from the valence-band top, and states are counted down to −12 eV. A shell may have gaps between its marks, so its centre is a mean and needn't be a level. Weight in a distant band can pull a mark far out, and the centre too.", "The U lowers the filled states of the shell that it acts on and raises the empty ones, so these figures depend on its size.", "The shares of the highest filled and the lowest empty state are means over any states that are degenerate with them. Those within 0.3 eV can differ, since a flatter band nearby can outweigh that state.", "The rest of the states lies in shells that aren't named, such as most elements' outer s, or in no orbital, as between the atoms. Most metals' empty p shells aren't projected on, so their neighbours' counts and shares take in part of that weight.", "The remaining notes are on the crystal's structure and ground state.", "In our tests on oxides, the gap in r²SCAN with a U missed measured ones by 0.5 eV on average, and was about as often too wide as too narrow.", "r²SCAN+U can choose the wrong magnetic order, or give one to a crystal that really has none."], "caution": "The crystal's structure or ground state is in some doubt; see the notes after the results.", "structure": {"cell": {"a": 5.276, "b": 8.844, "c": 5.616, "beta": 109.24}, "sites": [["Na", "2a", 0, 0, 0], ["Na", "4g", 0, 0.3336, 0], ["Mn", "2d", 0, 0.5, 0.5], ["Cr", "4h", 0, 0.1641, 0.5], ["O", "4i", 0.2193, 0, 0.7108], ["O", "8j", 0.2324, 0.3353, 0.6939]], "relaxed_in": "r²SCAN+U (U = 1.7 eV on Mn and 1 eV on Cr)", "starting_structure": "a calculated one from the Alexandria database"}, "values": {"filled_shells": {"Mn 3d": {"electrons_per_atom": 4.9, "centre_eV": -3.91, "lower_mark_eV": -5.9, "upper_mark_eV": -1.2}, "Cr 3d": {"electrons_per_atom": 4.1, "centre_eV": -2.49, "lower_mark_eV": -5.4, "upper_mark_eV": -0.6}, "O 2p": {"electrons_per_atom": 5.1, "centre_eV": -3.62, "lower_mark_eV": -5.5, "upper_mark_eV": -1.6}}, "shares_within_0.3_eV_of_the_valence_band_top_percent": {"O 2p": 53, "Mn 3d": 37, "Cr 3d": 6, "the rest": 4}, "shares_within_0.3_eV_of_the_conduction_band_bottom_percent": {"Mn 3d": 51, "O 2p": 39, "Cr 3d": 4, "the rest": 6}, "shares_of_the_highest_filled_state_percent": {"O 2p": 54, "Mn 3d": 36, "Cr 3d": 6, "the rest": 4}, "shares_of_the_lowest_empty_state_percent": {"Mn 3d": 50, "O 2p": 36, "Cr 3d": 5, "the rest": 8}}, "ground_state": {"method": "r²SCAN+U", "program": "our DFT code", "energy_above_hull_meV_per_atom": 22, "magnetic_order": "antiferromagnetic"}, "notes_on_the_results": {"notes": ["The remaining notes are on the crystal's structure and ground state.", "In its magnetic order, a distortion strains the crystal by up to 0.6% and shifts atoms by up to 0.02 Å, which is averaged out in the structure that is given.", "The electrons with a U may settle in several states, and this is the lowest that a search found in this cell."]}, "run_times": {"this_property": ["Our DFT code, r²SCAN+U single point with density of states (24 atoms, 75 k-points, 847-point k-mesh for the density of states, spin-polarised): 3.0 min on 16 vCPUs (Intel Xeon)."]}}